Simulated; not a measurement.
{"formula": "Y4Ru3Rh", "space_group": "Pmmm", "property": "relaxed structure and formation energy", "method": {"name": "r²SCAN", "program": "dft", "known_error": "On alloys and other crystals with few anions or none in our tests, it missed measured formation enthalpies by 0.05 eV per atom and volumes by 1.5% on average. Its competing phases and elements may have used any of our builds. Put on one zero, their energies agreed within 0.13 meV per atom in nine of ten, but about one magnetic run in fifty ended in another state."}, "notes": ["A learned potential took the relaxation's first steps, and DFT finished it. No distortion of lower symmetry was looked for, except any that an order of spins or orbitals brings, so the crystal may be unstable against one.", "The hull is built from a list of measured and predicted phases of these elements, in the same method. Most of those were relaxed by a learned potential and then loosely by DFT, which in a few left the potential's cell as it was.", "In our tests the cohesive energies of 22 transition metals missed by 0.4 eV per atom on average, and a compound carries its elements' errors in proportion.", "The states at the Fermi level are averaged over about 0.1 eV.", "A label such as Y1 counts that element's sites, in the structure's order.", "The formation energy is relative to hcp Y (ferromagnetic in r²SCAN, unlike the real metal; the moments lower that metal by about 40 meV per Y atom), hcp Ru and fcc Rh."], "structure": {"cell": {"a": 3.403, "b": 4.802, "c": 9.592}, "sites": [["Y", "1a", 0, 0, 0], ["Y", "1c", 0, 0, 0.5], ["Y", "2r", 0, 0.5, 0.2474], ["Ru", "1f", 0.5, 0.5, 0], ["Ru", "2s", 0.5, 0, 0.2515], ["Rh", "1h", 0.5, 0.5, 0.5]], "relaxed_in": "r²SCAN", "before_relaxation": {"source": "a calculated one from the Alexandria database", "space_group": "Pmmm", "cell": {"a": 3.424, "b": 4.837, "c": 9.648}, "sites": [["Y", "1a", 0, 0, 0], ["Y", "1c", 0, 0, 0.5], ["Y", "2r", 0, 0.5, 0.2464], ["Ru", "1f", 0.5, 0.5, 0], ["Ru", "2s", 0.5, 0, 0.2515], ["Rh", "1h", 0.5, 0.5, 0.5]]}}, "values": {"formation_energy_eV_per_atom": -0.449, "energy_above_hull_meV_per_atom": 19, "cohesive_energy_eV_per_atom": 5.55, "band_gap_eV": 0.0, "states_at_fermi_level_per_eV_per_atom": 0.56, "unenhanced_sommerfeld_coefficient_mJ_per_K2_per_mol_of_atoms": 1.32, "density_g_per_cm3": 8.07, "volume_Å3_per_atom": 19.6, "magnetic_order": "none", "dimensions_of_bonding": 3, "is_polar": false, "nearest_neighbours_Å": {"Y–Ru": 2.92, "Y–Rh": 2.94}, "neighbours": {"Y1": "8 Ru (4 at 2.94 and 4 at 2.95 Å) and 6 Y (4 at 3.38 and 2 at 3.40 Å)", "Y2": "4 Ru at 2.93 Å, 4 Rh at 2.94 Å and 6 Y (2 at 3.40 and 4 at 3.41 Å)", "Y3": "6 Ru (2 at 2.92 and 4 at 2.94 Å), 2 Rh at 2.96 Å and 6 Y (2 at 3.38, 2 at 3.40 and 2 at 3.41 Å)", "Ru1": "8 Y (4 at 2.92 and 4 at 2.94 Å) and 6 Ru at 3.40 Å", "Ru2": "8 Y (2 at 2.93, 4 at 2.94 and 2 at 2.95 Å), 2 Rh at 3.38 Å and 4 Ru at 3.40 Å", "Rh": "8 Y (4 at 2.94 and 4 at 2.96 Å), 4 Ru at 3.38 Å and 2 Rh at 3.40 Å"}, "lowest_mixture_of_other_formulas": [{"formula": "Y3Ru2", "space_group": "I4/mmm", "share_of_atoms": 0.391, "formation_energy_eV_per_atom": -0.331, "structure_is_by_analogy": true}, {"formula": "Y3RuRh2", "space_group": "Cmmm", "share_of_atoms": 0.375, "formation_energy_eV_per_atom": -0.706, "structure_is_from": "Alexandria"}, {"formula": "YRu2", "space_group": "P6_3/mmc", "share_of_atoms": 0.234, "formation_energy_eV_per_atom": -0.314, "structure_is_from": "the Materials Project"}], "energy_above_that_mixture_meV_per_atom": 19}, "notes_on_the_results": {"notes": ["Another structure of this formula, one built by analogy with a form of Y₄Ru₃Zn, in space group P4/mmm, lies 2 meV per atom above the crystal, which counts as a tie, and has nearly the same volume.", "No lower state came from starting with parallel or opposed spins."]}, "run_times": {"relaxation_and_ground_state": ["The learned potential PET-MAD, first guess at the structure, which DFT may not use (8 atoms): 12 s on 4 vCPUs (Intel Xeon).", "r²SCAN single point, 11 runs (8 atoms): from 7 s (216 k-points, light settings) to 25 s (216 k-points, spin-polarised, light settings) on 4 vCPUs, summing to 2.5 min.", "r²SCAN single point, 4 runs (16 atoms, spin-polarised, light settings): from 11 s (100 k-points) to 12 s (108 k-points) on 16 vCPUs (AMD EPYC), summing to 47 s.", "r²SCAN relaxation, 2 runs (8 atoms): 8 s (240 k-points, 5 steps) and 9 s (576 k-points, 4 steps) on 16 vCPUs.", "r²SCAN single point with band energies (8 atoms, 288 k-points, bands at 255 k-points): 5 s on 16 vCPUs (AMD EPYC).", "Together these used 29 vCPU-minutes."]}}